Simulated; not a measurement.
{"formula": "KBiHg2Br8", "space_group": "P-1", "property": "relaxed structure and formation energy", "method": {"name": "r²SCAN+rVV10", "program": "dft", "known_error": "On layered crystals in our tests, it missed measured formation enthalpies by 0.08 eV per atom and volumes by 1.9% on average. Its competing phases and elements may have used any of our builds. Put on one zero, their energies agreed within 0.13 meV per atom in nine of ten, but about one magnetic run in fifty ended in another state."}, "notes": ["The values with spin–orbit coupling rest on a further run, with no atom moved. All the others leave it out. In our tests on four compounds of Pb, formation energies lay 0.12 eV per atom below measured enthalpies on average without the coupling, and 0.03 below with it.", "The hull is built from a list of measured and predicted phases of these elements, in the same method. Most of those were relaxed by a learned potential and then loosely by DFT, which in a few left the potential's cell as it was.", "Without spin–orbit coupling, which lowers free atoms of Tl, Pb, Bi and Po, the cohesive energy is too high.", "A label such as Br1 counts that element's sites, in the structure's order.", "Our list of phases has no other structure of this formula, so none was compared."], "caution": "Some of these results are doubtful; see the notes after them.", "values": {"formation_energy_eV_per_atom": -0.841, "energy_above_hull_meV_per_atom": 49, "cohesive_energy_eV_per_atom": 2.24, "band_gap_eV": 2.36, "gap_is_direct": false, "least_direct_gap_eV": 2.55, "density_g_per_cm3": 5.27, "volume_Å3_per_atom": 33.85, "magnetic_order": "none", "formation_energy_with_spin_orbit_eV_per_atom": -0.806, "band_gap_with_spin_orbit_eV": 2.3, "least_direct_gap_with_spin_orbit_eV": 2.5, "dimensions_of_bonding": 2, "is_polar": false, "nearest_neighbours_Å": {"Hg–Br": 2.52, "Bi–Br": 2.84, "K–Br": 3.24}, "neighbours": {"K": "6 Br (2 at 3.24, 2 at 3.25 and 2 at 3.42 Å) [KBr₆ octahedron, angles 72 to 108°]", "Bi": "6 Br (2 at 2.84, 2 at 2.88 and 2 at 2.89 Å) [BiBr₆ octahedron, angles 86 to 94°]", "Hg": "5 Br at 2.52 to 3.15 Å", "Br1 and Br2": "1 Hg at 2.87 to 3.06 Å, 1 Bi at 2.84 to 2.89 Å and 1 K at 3.24 to 3.42 Å", "Br3": "1 Hg at 2.57 Å and 1 Bi at 2.88 Å (Hg–Br–Bi 91°)", "Br4": "2 Hg at 2.52 and 3.15 Å and 1 K at 3.25 Å"}, "shortest_distances_of_other_pairs_Å": {"Bi–Hg": 3.88}, "lowest_mixture_of_other_formulas": [{"formula": "HgBr2", "space_group": "Cmc2_1", "share_of_atoms": 0.5, "formation_energy_eV_per_atom": -0.542, "structure_is_from": "the Materials Project"}, {"formula": "K2BiBr5", "space_group": "Pnma", "share_of_atoms": 0.333, "formation_energy_eV_per_atom": -1.449, "structure_is_by_analogy": true}, {"formula": "BiBr3", "space_group": "C2/m", "share_of_atoms": 0.167, "formation_energy_eV_per_atom": -0.814, "structure_is_from": "the Materials Project"}], "energy_above_that_mixture_meV_per_atom": 49}, "structure": {"cell": {"a": 6.825, "b": 6.983, "c": 9.496, "alpha": 112.24, "beta": 91.09, "gamma": 102.59}, "sites": [["K", "1a", 0, 0, 0], ["Bi", "1b", 0, 0, 0.5], ["Hg", "2i", 0.4771, 0.2274, 0.797], ["Br", "2i", 0.0951, 0.7201, 0.2098], ["Br", "2i", 0.1615, 0.8001, 0.6699], ["Br", "2i", 0.4001, 0.2687, 0.5454], ["Br", "2i", 0.4673, 0.2742, 0.0731]], "relaxed_in": "r²SCAN+rVV10", "before_relaxation": {"source": "a calculated one from the Alexandria database", "space_group": "P-1", "cell": {"a": 6.972, "b": 7.948, "c": 9.652, "alpha": 110.73, "beta": 91.23, "gamma": 97.5}, "sites": [["K", "1a", 0, 0, 0], ["Bi", "1b", 0, 0, 0.5], ["Hg", "2i", 0.4435, 0.2526, 0.8014], ["Br", "2i", 0.1619, 0.7915, 0.2277], ["Br", "2i", 0.2236, 0.8678, 0.6804], ["Br", "2i", 0.316, 0.3036, 0.5652], ["Br", "2i", 0.4122, 0.2973, 0.0749]]}}, "notes_on_the_results": {"notes": ["DFT reaches this structure both by itself and after a learned potential has taken the relaxation's first steps. No distortion of lower symmetry was looked for, except any that an order of spins or orbitals brings, so the crystal may be unstable against one.", "The crystal's relaxation moved far from the starting structure.", "Through its 6 Br, Bi shares edges with 2 Hg, and corners with 2 Hg. Through its 5 Br, Hg shares edges with 1 Bi and 1 Hg, and a corner with 1 Bi. That count leaves out K.", "The strongest bonds, judged by their lengths, form layers, and the shortest contact between those is Hg–Br at 3.15 Å.", "The formation energy is relative to bcc K, rhombohedral Bi, solid Hg and solid Br₂.", "No moments survive from a start with parallel spins.", "The band gap is indirect, from the zone-boundary point k = (0.5, 0, −0.5) to Γ. The least direct gap lies at a point near k = (−0.06, 0.08, 0.01). Here k is in the reciprocal axes of the conventional cell.", "Spin–orbit coupling narrows the gap in r²SCAN+rVV10 little, if at all. In our tests on such compounds of Pb, Bi or Po, that gap was typically 20 to 30% narrower than HSE06's, which may itself be too wide."]}, "run_times": {"relaxation_and_ground_state": ["The learned potential PET-MAD, first guess at the structure, which DFT may not use (12 atoms): 21 s on 4 vCPUs (AMD EPYC).", "r²SCAN+rVV10 single point, 2 runs (12 atoms, 24 k-points, spin-polarised): 6 to 8 s each on 16 vCPUs.", "r²SCAN+rVV10 single point (12 atoms, 18 k-points): 11 s on 4 vCPUs (Intel Xeon).", "r²SCAN+rVV10 relaxation, 5 runs (12 atoms): from 7 s (24 k-points, 2 steps) to 23 s (18 k-points, 11 steps) on 16 vCPUs (Intel Xeon), summing to 72 s.", "r²SCAN+rVV10 single point with band energies, 3 runs (12 atoms, 24 k-points): from 7 s (bands at 44 k-points) to 17 s (bands at 104 k-points) on 16 vCPUs (Intel Xeon), summing to 36 s.", "r²SCAN+rVV10+SOC single point with band energies (12 atoms, 18 k-points, bands at 14 k-points): 23 s on 16 vCPUs (Intel Xeon).", "Together these used 41 vCPU-minutes."]}}